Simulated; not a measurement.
{"material": "amorphous La₀.₈Si₀.₂O₀.₉₇N₀.₄₂ on 4H-SiC", "family": "amorphous insulators on GaN and silicon carbide", "design": {"channel": "4H-SiC", "host": "La", "guest": "Si", "share": 0.2, "nitrogen": 0.3}, "what": "one cell of amorphous La₀.₈Si₀.₂O₀.₉₇N₀.₄₂", "formula": "La33N17O40Si8", "method": "Quenched from the melt with the learned potential PET-MAD, which also gave the vibrations, and relaxed with its cell in r²SCAN (our DFT code). The gap with vibrations is from one snapshot, so its difference from the gap at rest is noisy. A gap is at Γ. It passes over one filled level for every 20 anions, and up to as many empty ones that are spread over fewer than ten atoms. The optical permittivity is from r²SCAN in VASP.", "check_against_measurements": {"summary": "Barriers for holes were compared with 18 photoemission values from three groups, mostly of simple oxides on GaN. A change of insulator within one group's values was 0.63 eV off, against 1.03 eV for predicting no change, but among the metal oxides alone it was hardly better than predicting no change. Barriers for electrons failed the same check (1.6 eV off, no better than no change), and oxynitrides, the interface's own dipole and the other properties are unchecked.", "properties": {"barrier for holes": {"bar": "missed, with an error in a change of 0.63 eV, where 0.5 was allowed and predicting no change gives 1.03", "least_change_taken_as_resolved": "0.65 eV"}}, "failed": {"barrier for electrons": "an error in a change of 1.63 eV, against a bar of 0.50 and 1.60 for predicting no change"}}, "known_limit": "Against 12 measured cases on GaN and SiC, ten of this method's conduction edges were within about 0.8 eV, as often high as low. MgO's was about 3 eV too low, and that of an oxide of Al and Ti 1.5 eV too high. So a change in the barrier for electrons between insulators was no better than predicting none.", "caveats": ["By our own rule, a cell is partly crystallised if its cations' strongest Bragg peak is over half a perfect crystal's. Glassy ones have 0.15 to 0.4 of it, and some lie between.", "The hybrid's gaps of these glasses can miss those of real films by about 2 eV either way. Silica's is 9.9 eV against a measured 8.9 (Afanas'ev and Stesmans, 2000), and MgO's barriers on GaN are 2.3 eV for holes and 0.1 for electrons, against a measured 1.2 and 2.8 (Supardan and colleagues, 2019)."], "quench_ps": 13.8, "partly_crystallised": false, "density_g_cm3": 5.597, "optical_permittivity_zz": 4.474, "gap_ev": {"r2scan": 2.676, "hse06": 3.472, "dielectric_dependent_pbe0": 4.006, "dielectric_dependent_pbe0_with_vibrations": 3.759}, "cations": {"La": {"anions_around": 6.152, "median_bond_angstrom": 2.505}, "Si": {"anions_around": 4.0, "median_bond_angstrom": 1.694}}, "largest_force_left_ev_angstrom": 0.02, "structure_from_learned_potential": {"lattice_angstrom": [[11.925, 0.0, 0.0], [0.0, 11.925, 0.0], [0.0, 0.0, 11.925]], "sites_fractional": [["O", 0.0138, 0.9169, 0.6344], ["La", 0.5599, 0.4195, 0.8205], ["N", 0.9409, 0.2787, 0.6658], ["O", 0.7702, 0.3267, 0.824], ["La", 0.3567, 0.3106, 0.5978], ["La", 0.4934, 0.8082, 0.2905], ["N", 0.7883, 0.456, 0.204], ["La", 0.6874, 0.1537, 0.7628], ["O", 0.0901, 0.7395, 0.1031], ["O", 0.7437, 0.2084, 0.5739], ["La", 0.1232, 0.2285, 0.7553], ["O", 0.8477, 0.3791, 0.4745], ["Si", 0.6952, 0.8633, 0.6615], ["O", 0.4444, 0.4597, 0.4915], ["N", 0.679, 0.8086, 0.7963], ["La", 0.3659, 0.4614, 0.2646], ["La", 0.5555, 0.6395, 0.0372], ["La", 0.9291, 0.1302, 0.0024], ["N", 0.38, 0.9423, 0.3701], ["La", 0.4037, 0.0099, 0.564], ["O", 0.0484, 0.7562, 0.8253], ["O", 0.5436, 0.2862, 0.6779], ["Si", 0.3225, 0.544, 0.8053], ["La", 0.8777, 0.2914, 0.2766], ["N", 0.6681, 0.221, 0.3158], ["O", 0.6489, 0.5341, 0.4779], ["O", 0.2505, 0.1736, 0.9035], ["O", 0.5725, 0.8903, 0.6039], ["N", 0.1838, 0.7795, 0.3382], ["Si", 0.3887, 0.8988, 0.0421], ["Si", 0.524, 0.5706, 0.5204], ["N", 0.5398, 0.5269, 0.198], ["La", 0.4264, 0.1617, 0.9898], ["N", 0.7857, 0.7702, 0.5979], ["N", 0.0749, 0.0357, 0.8614], ["N", 0.4772, 0.9949, 0.1001], ["O", 0.7958, 0.0367, 0.8939], ["O", 0.2316, 0.1387, 0.6058], ["O", 0.3691, 0.4246, 0.7585], ["La", 0.2067, 0.192, 0.2503], ["La", 0.0738, 0.6083, 0.2401], ["La", 0.7568, 0.0402, 0.457], ["La", 0.1813, 0.8849, 0.7506], ["N", 0.9274, 0.1727, 0.4497], ["O", 0.4249, 0.5859, 0.8905], ["N", 0.1304, 0.1177, 0.0863], ["La", 0.2348, 0.686, 0.0039], ["O", 0.554, 0.0688, 0.8701], ["La", 0.1067, 0.9159, 0.165], ["La", 0.6234, 0.339, 0.1515], ["N", 0.3866, 0.2624, 0.1936], ["O", 0.3626, 0.9183, 0.7261], ["O", 0.6437, 0.9411, 0.3243], ["O", 0.8912, 0.4929, 0.7572], ["O", 0.7609, 0.9875, 0.6612], ["O", 0.9214, 0.963, 0.1137], ["O", 0.0823, 0.3368, 0.2497], ["La", 0.7408, 0.619, 0.7105], ["La", 0.4695, 0.7678, 0.7523], ["O", 0.4638, 0.8267, 0.945], ["O", 0.6596, 0.7584, 0.153], ["O", 0.9052, 0.9379, 0.3921], ["La", 0.0613, 0.4303, 0.4887], ["O", 0.0138, 0.5119, 0.0688], ["O", 0.8939, 0.7003, 0.3071], ["Si", 0.244, 0.8985, 0.3876], ["O", 0.3656, 0.7883, 0.1263], ["La", 0.7175, 0.5945, 0.299], ["La", 0.6388, 0.9336, 0.9658], ["O", 0.2286, 0.8953, 0.5285], ["Si", 0.8991, 0.3547, 0.781], ["O", 0.2148, 0.5119, 0.8893], ["O", 0.6839, 0.5546, 0.9134], ["O", 0.544, 0.5908, 0.6561], ["La", 0.9532, 0.7701, 0.4925], ["N", 0.0621, 0.6117, 0.5559], ["La", 0.2523, 0.6639, 0.5038], ["N", 0.2812, 0.654, 0.7243], ["La", 0.6204, 0.325, 0.4779], ["O", 0.1717, 0.3847, 0.6321], ["O", 0.1658, 0.0104, 0.3424], ["O", 0.8188, 0.2641, 0.0857], ["O", 0.4626, 0.1842, 0.472], ["N", 0.9949, 0.3318, 0.8883], ["La", 0.8108, 0.8647, 0.2304], ["La", 0.14, 0.3851, 0.033], ["La", 0.9071, 0.9031, 0.7946], ["La", 0.5025, 0.1043, 0.2868], ["O", 0.2418, 0.5389, 0.1321], ["La", 0.8432, 0.4528, 0.0078], ["Si", 0.1789, 0.0635, 0.9596], ["O", 0.4663, 0.6757, 0.4552], ["O", 0.2077, 0.5161, 0.3832], ["Si", 0.8699, 0.2606, 0.5441], ["La", 0.0672, 0.0515, 0.5097], ["O", 0.5508, 0.307, 0.9697], ["La", 0.0737, 0.5812, 0.7512], ["N", 0.2599, 0.9427, 0.988]]}, "structure_after_r2scan": {"lattice_angstrom": [[11.985, 0.457, -0.465], [0.457, 11.715, 0.415], [-0.465, 0.415, 12.068]], "sites_fractional": [["O", 0.0174, 0.9282, 0.6155], ["La", 0.579, 0.429, 0.8265], ["N", 0.9389, 0.3008, 0.6711], ["O", 0.7774, 0.3063, 0.8285], ["La", 0.3477, 0.3406, 0.5994], ["La", 0.4718, 0.8202, 0.3006], ["N", 0.8961, 0.4589, 0.2241], ["La", 0.6764, 0.1552, 0.7484], ["O", 0.0688, 0.742, 0.1272], ["O", 0.7421, 0.2298, 0.5674], ["La", 0.1272, 0.2258, 0.7728], ["O", 0.8171, 0.4255, 0.4974], ["Si", 0.6981, 0.8709, 0.6437], ["O", 0.4345, 0.4968, 0.499], ["N", 0.7087, 0.8107, 0.7801], ["La", 0.3667, 0.4154, 0.2726], ["La", 0.5303, 0.6167, 0.0764], ["La", 0.9209, 0.1248, 0.9834], ["N", 0.3541, 0.9723, 0.3614], ["La", 0.4027, 0.0244, 0.5642], ["O", 0.0688, 0.752, 0.8374], ["O", 0.5325, 0.2882, 0.6618], ["Si", 0.3362, 0.561, 0.8072], ["La", 0.9432, 0.2662, 0.2589], ["N", 0.6588, 0.2105, 0.3247], ["O", 0.6317, 0.5767, 0.4623], ["O", 0.2319, 0.1532, 0.9534], ["O", 0.5642, 0.893, 0.6004], ["N", 0.1773, 0.7959, 0.3663], ["Si", 0.4002, 0.8782, 0.0352], ["Si", 0.5189, 0.598, 0.5261], ["N", 0.553, 0.4704, 0.2321], ["La", 0.4349, 0.1445, 0.9708], ["N", 0.7867, 0.7977, 0.5629], ["N", 0.0782, 0.032, 0.8394], ["N", 0.4493, 0.9846, 0.1126], ["O", 0.8123, 0.0311, 0.8654], ["O", 0.2407, 0.1672, 0.6133], ["O", 0.3829, 0.4386, 0.7624], ["La", 0.2398, 0.1164, 0.1922], ["La", 0.0585, 0.5731, 0.2293], ["La", 0.7663, 0.0653, 0.4475], ["La", 0.2031, 0.8718, 0.7432], ["N", 0.9327, 0.2204, 0.4582], ["O", 0.4509, 0.5941, 0.8814], ["N", 0.1019, 0.0293, 0.0789], ["La", 0.1964, 0.7004, 0.0134], ["O", 0.5709, 0.0535, 0.8682], ["La", 0.0297, 0.9021, 0.2114], ["La", 0.6328, 0.3195, 0.1337], ["N", 0.3892, 0.257, 0.1517], ["O", 0.3782, 0.9276, 0.7229], ["O", 0.6192, 0.9453, 0.3387], ["O", 0.8691, 0.4965, 0.7875], ["O", 0.7436, 0.0025, 0.6407], ["O", 0.8398, 0.9522, 0.0942], ["O", 0.1232, 0.2869, 0.1951], ["La", 0.7792, 0.6048, 0.6221], ["La", 0.4989, 0.7696, 0.7587], ["O", 0.5, 0.8196, 0.9598], ["O", 0.6422, 0.72, 0.1993], ["O", 0.8949, 0.958, 0.3544], ["La", 0.0398, 0.4408, 0.5142], ["O", 0.041, 0.5301, 0.0262], ["O", 0.8908, 0.7043, 0.311], ["Si", 0.2303, 0.9208, 0.3969], ["O", 0.3798, 0.7626, 0.1209], ["La", 0.7523, 0.5615, 0.3078], ["La", 0.6833, 0.9096, 0.9479], ["O", 0.2347, 0.9263, 0.5352], ["Si", 0.8966, 0.3532, 0.7916], ["O", 0.2424, 0.5301, 0.8967], ["O", 0.6685, 0.4941, 0.0024], ["O", 0.5663, 0.5947, 0.6576], ["La", 0.9603, 0.7888, 0.4836], ["N", 0.9862, 0.6077, 0.5884], ["La", 0.2571, 0.6541, 0.505], ["N", 0.285, 0.6716, 0.7147], ["La", 0.6002, 0.3446, 0.4541], ["O", 0.1615, 0.4104, 0.668], ["O", 0.1338, 0.031, 0.3461], ["O", 0.8346, 0.2635, 0.092], ["O", 0.4293, 0.25, 0.4285], ["N", 0.0031, 0.3209, 0.8956], ["La", 0.7587, 0.866, 0.241], ["La", 0.1797, 0.3807, 0.0304], ["La", 0.9212, 0.9003, 0.7732], ["La", 0.4954, 0.1157, 0.2867], ["O", 0.2457, 0.5271, 0.1467], ["La", 0.8673, 0.4535, 0.0128], ["Si", 0.17, 0.0218, 0.9574], ["O", 0.4421, 0.7143, 0.4803], ["O", 0.1834, 0.5022, 0.407], ["Si", 0.8581, 0.2917, 0.5497], ["La", 0.0812, 0.085, 0.5243], ["O", 0.5566, 0.286, 0.9522], ["La", 0.0658, 0.5668, 0.775], ["N", 0.2731, 0.9099, 0.9557]]}, "run_times": ["r²SCAN and HSE06 on the channel's crystal in our DFT code (8 atoms): 8 s on 16 vCPUs (Intel Xeon).", "melt, quench and vibrations of the glass with PET-MAD, 6 runs (98 atoms): 1,778 to 2,466 s each on 4 vCPUs (AMD EPYC).", "r²SCAN relaxation of the glass in our DFT code, 6 runs (98 atoms): 191 to 949 s each on 16 vCPUs (AMD EPYC, Intel Xeon).", "levels of the glass in our DFT code, once with HSE06 and twice with dielectric-dependent PBE0, 6 runs (98 atoms): 305 to 619 s each on 16 vCPUs (AMD EPYC, Intel Xeon).", "melt and quench of the insulator on the channel with PET-MAD, 10 runs (274 atoms): 828 to 1,574 s each on 16 vCPUs (AMD EPYC).", "r²SCAN relaxation of the stack in our DFT code, 10 runs (370 atoms): 290 to 992 s each on 16 vCPUs (Intel Xeon)."]}